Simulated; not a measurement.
{"title": "Selective deposition: a molecule's loss from a full layer of SiMe₂(nBu)(NMe₂) [butyl(dimethylamino)dimethylsilane] on methylated amorphous SiO₂ (a model of SiOCH), with 2.8 Si–CH₃ and 1.4 OH per nm², by heat", "notation": "A star marks what is bound to the surface. Where an atom or a bond is called the face's, it may be the layer's.", "scope": "Only a few sorts of loss were searched, and “the by-product” is whatever leaves the layer. The molecule's going back as it came isn't among them. A step that takes a proton of the face's was tried only for a molecule with one nearby. No other isomer of what leaves was searched.", "series": [{"series": "Selective deposition: a molecule's loss from a layer of SiMe₂(nBu)(NMe₂) [butyl(dimethylamino)dimethylsilane] on each surface, by heat", "what_changes": "the surface"}, {"series": "Selective deposition: a molecule's loss from a layer of each inhibitor on methylated amorphous SiO₂ (a model of SiOCH), with 2.8 Si–CH₃ and 1.4 OH per nm², by heat", "what_changes": "the inhibitor"}], "method": {"slab": "The slab was cut from a glass that the learned potential PET-MAD-S 1.6 quenched from the melt, and that r²SCAN+rVV10 relaxed to zero stress. Its lower part is held, and the cut bonds there are capped with H or OH. That potential chose which silanols to condense, and CH₃ then took the place of four of the six OH that were left. One OH lies in the open, and the other is sheltered, on a Si that also bears a CH₃. r²SCAN+rVV10 relaxed that, and found none of a learned potential's annealed forms lower. It carries a layer of SiC₆H₁₅ from SiMe₂(nBu)(NMe₂), held by Si–O bonds, in place of some of the face's H (SiMe₂(nBu)(NMe₂) + H* → SiC₆H₁₅* + C₂H₇N), with 1 in the cell, or 0.7 per nm². Learned potentials proposed that packing, and it's full by our own criterion. For each sort of loss up to three molecules were tried, from the half that the potential finds better held (or the nearest pairs, for a disulfide), and the easiest is given. A weaker one may go sooner, and the last ones later. For this record DFT relaxed all but the 34 held atoms of the slab's 130 (Si₃₀C₁₀H₃₄O₅₆), in a periodic cell of 12.05 by 12.04 Å at 91° (1.45 nm²) that is 30 Å high.", "dft": "Plane-wave PAW DFT, with a cutoff of 540 eV (around which the plane waves fade out), the Γ point alone, Gaussian smearing of 0.01 eV and a dipole correction. Each gas is one molecule in a box, at the same cutoff. Structures were converged on r²SCAN+rVV10's own forces, to 0.03 eV/Å unless a doubt says otherwise, by our optimiser, in which a learned potential only chooses the next point. Each energy is then a single point with a search for lower electronic states, magnetic ones included. The values in HSE06-D3(BJ), optB88-vdW, rev-vdW-DF2 and ωB97M-V are such single points on r²SCAN+rVV10's structures, and not those methods' own minima or saddles.", "search_for_reactions": "The sorts of reaction were chosen by rule, from the molecule's groups and the face's sites. Each was searched with the potential PET-MAD (PET-MAD-S 1.6, learned from r²SCAN without spin), with D3(BJ) added, from many conformers at a few sites of each kind, by climbing from half-made bonds and by driving them. DFT followed the likeliest paths of the likeliest sorts, going by their tops and by how firmly their products are held. A product is its own path's, and a lower one may lie at another site. No barrier was searched for between the layer and a path's own start. A lower path, or another reaction altogether, may exist.", "warnings": "The optimiser's points go through the program's interface for dynamics, which can warn of a trajectory's energy whenever the search jumps to an unrelated structure. A real change of electronic state at a given structure shows against its single point, and is then listed as a doubt.", "states": "All of these are r²SCAN+rVV10's, unless a key names another method. An atom's number is its place in the cell, and a bonded neighbour is any atom within about 1.3 times the sum of the covalent radii, which at a saddle can be a mere contact. Energies count from the surface before the step, with any arriving gas far away. An imaginary wavenumber is from DFT's curvature along a direction that the optimiser's model gave, so its size is a lower limit. A slab's gap and edges are those of the whole thin slab at its k-points, surface states and underside included, so they aren't the material's own. Where a molecule has no bound empty level, its LUMO is a state of its box. The dipole is the whole cell's, and is positive where its positive end is on top. Positions are those of the molecule and the atoms that hold it, with the vacuum along +z."}, "known_errors": ["This method's transition states missed our check against measurements: r²SCAN+rVV10 put 18 of 19, mostly of small molecules on silicon and metals, lower against the gas than experiments do, and was off by 0.38 eV on average (76% of their mean size, or 3.7 decades in a rate at 250 °C), and rev-vdW-DF2 by 0.30 eV (59%). A second check judged r²SCAN+rVV10's mean errors by pass marks that we fixed beforehand. Its measurements are mostly of small molecules, and its desorptions mostly of weakly bound ones, near 200 K. The 55 free-energy barriers to desorption from metals were 22% off, mostly too high, which passes, but is no better than guessing one value for all (rev-vdW-DF2 was 30% off, mostly too low, and misses). Without Au and Ag r²SCAN+rVV10's error is 32%, which would miss. The 31 on bare oxides and graphite were 18% off, which passes (rev-vdW-DF2 was 29% off, and misses). The 20 prefactors of desorption were 1.5 decades off, mostly too high, which only just passes, but is no better than guessing one value for all. The 16 free-energy barriers to a first reaction on metals were 26% off, mostly too low, which misses (rev-vdW-DF2 was 26% off, mostly too low, and misses). The 14 free-energy barriers to a layer's decomposition on metals were 51% off, mostly too high, which misses, and is no better than guessing one value for all (rev-vdW-DF2 was 50% off, and misses). The worst was four times too high, in a perfect layer that left its fragments no free site, and 3 more layers gave no value. The 10 chances that a precursor reacts at a collision were 4.2 decades off, too high in 8, which misses, and is no better than guessing one value for all (rev-vdW-DF2 was 4.0 decades off, too high in 8, and misses). About half of those references are our estimates from the dose that saturates a face, whereas the calculation is for its best site. The 12 chances that H₂ or CH₄ reacts at a collision with a metal were 1.6 decades off, too high in 12, which passes (rev-vdW-DF2 was 1.0 decades off, too high in 10, and passes). The 43 full layers' densities were 27% off, which misses. On metals the outcome was right for 42 of 43 molecules that react on heating, and 18 of 27 that leave whole, which misses. Another 5 of its slowest cases hadn't ended. No rate was checked for a precursor of Mo, Ru or Hf, on a native oxide, or for any precursor on a layer.", "Outside the rates, energies are electronic ones, extrapolated to no smearing, with no zero-point, thermal or entropy terms and no spin–orbit coupling. They hold for this slab and coverage, and the slab's size wasn't varied for this case.", "The layer is one small, perfect patch, and its neighbours' rearranging adds noise to every energy. A molecule beside a gap, a step or an earlier loss may go much sooner. One that has made further bonds to the face or to its neighbours, which this layer leaves out, may go much later.", "These are calculated steps on ideal slabs, and no forecast of whether or where a film grows, even where the methods agree. A rule that we built on such steps called 22 of 50 published cases of selective deposition rightly (44%), where always saying “no selectivity” gets 25.", "The SiOCH slab may not be in its lowest form. "], "doubts": ["This is one patch of 1.5 nm² of one glass, whose sites differ from each other and from other patches'. It has strained small rings, and hollows about 5 Å deep. Its methyls are all on top, where a real low-k film also has them inside, and often pores."], "reactions": [{"sort": "leaving with a proton of the face's", "equation": "C₆H₁₅OSi* + H* → C₆H₁₆OSi", "reacting_bonds": {"where_the_path's_search_began": "with the proton of an OH bonded to one Si, for the first molecule that was tried", "bonds_to_form": ["H108–O106", "O107–Si71"], "bonds_to_break": ["O107–H108", "O106–Si71"]}, "outcome": "One saddle was found on the path. After that the atoms had to be dragged into the product's bonding, and fell out of it when they were let go, so the path's end is no minimum. The path's end lies 3.13 eV above the saddle.", "doubts": ["Some of these results are doubtful; see the notes after them."], "notes": ["Where two minima follow each other on the path, the saddle between them wasn't located. They can differ in conformation or in bonding."], "states": [{"state": "the path's start", "is": "a minimum", "energy_eV": 0.16, "lengths_Å": {"H108–O106": 3.4, "O107–Si71": 3.68, "O107–H108": 0.96, "O106–Si71": 1.6}}, {"state": "the saddle", "is": "a saddle", "energy_eV": 2.63, "lengths_Å": {"H108–O106": 1.01, "O107–Si71": 3.25, "O107–H108": 2.1, "O106–Si71": 1.74}, "angles_deg": {"O107–H108–O106": 149, "Si71–O106–H108": 103, "H108–O107–Si71": 42, "O106–Si71–O107": 66}, "imaginary_wavenumber_per_cm": 40, "bonded_neighbours_Å": {"Si71": "O65 1.58, O78 1.58, O66 1.62, O106 1.74", "O106": "H108 1.01, Si71 1.74, Si109 1.76", "O107": "Si72 1.59", "H108": "O106 1.01"}, "bader_charges_e": {"Si71": 3.35, "O106": -1.55, "O107": -1.6, "H108": 0.68}, "gap_eV": {"r²SCAN+rVV10": 4.59, "HSE06-D3(BJ)": 5.42}, "dipole_e_Å": 0.57}, {"state": "intermediate 1", "is": "a minimum", "energy_eV": 2.32, "lengths_Å": {"H108–O106": 0.97, "O107–Si71": 3.39, "O107–H108": 3.13, "O106–Si71": 1.76}, "other_bonds_since_the_reactants": "Si74–O107 formed"}, {"state": "the path's end", "is": "no minimum, but the point to which the atoms were dragged", "energy_eV": 5.76, "lengths_Å": {"H108–O106": 0.96, "O107–Si71": 2.28, "O107–H108": 3.38, "O106–Si71": 3.07}, "bonded_neighbours_Å": {"Si71": "O78 1.56, O65 1.59, O66 1.66, O107 2.28", "O106": "H108 0.96, Si109 1.68", "O107": "Si72 1.71, Si74 1.90, Si71 2.28", "H108": "O106 0.96"}, "bader_charges_e": {"Si71": 3.24, "O106": -1.43, "O107": -1.63, "H108": 0.59}, "gap_eV": {"r²SCAN+rVV10": 4.87, "HSE06-D3(BJ)": 5.77}, "dipole_e_Å": -0.03, "other_bonds_since_the_reactants": "Si74–O107 formed"}, {"state": "the leaving gas", "is": "a molecule of SiC₆H₁₆O", "lengths_Å": {"H108–O106": 0.96}, "bonded_neighbours_Å": {"O106": "H108 0.96, Si109 1.66", "H108": "O106 0.96"}, "bader_charges_e": {"O106": -1.42, "H108": 0.58}, "homo_lumo_gap_eV": {"r²SCAN+rVV10": 6.28, "HSE06-D3(BJ)": 6.63}}], "notes_on_the_results": {"doubts": ["At the saddle none of the step's own bonds is clearly forming or breaking: each is either well beyond a bond's length or little changed by the unstable mode, in which H108 moves most. So it's either a very loose saddle or that of another motion on the way, such as a group's turning. Values that rest on it are this path's, and a better path may lie lower.", "The surface after the step isn't the equation's product, since O107–Si71 parted again as it relaxed."]}}], "rates": {"about": "Rates are by transition-state theory, from each named method's energies on r²SCAN+rVV10's structures, with a value for each temperature. The spread is the range of the methods' logarithms. rev-vdW-DF2 and optB88-vdW are close kin, so their agreement shows little. Gases are ideal, with their translation, rigid rotation, symmetry number and spin. Every site is taken to cover 0.2 nm², to match the calculated one, to ignore its neighbours and to trap each molecule that strikes it while it's empty. Desorption follows from that by detailed balance. “At once” marks a constant over kT/h, about 10¹³ s⁻¹, where this theory fails and no spread is given. A reaction's rate is how fast an unreacted site is converted for good, if that were its only reaction. A layer's group that leaves as a molecule counts as lost only once it's in the gas. Tunnelling, other conformers and a weakly bound molecule's free gliding are left out, so the spread isn't the whole error. These are single steps on an ideal face, and not rates of growth.", "celsius": [150, 250, 350, 450], "reactions": [{"equation": "C₆H₁₅OSi* + H* → C₆H₁₆OSi", "note": "No path was found, so it has no rate."}]}, "run_times": ["r²SCAN+rVV10 relaxation, with the learned potential PET-MAD choosing the steps, 2 runs (106 to 130 atoms): 94 to 95 s each on 16 vCPUs (AMD EPYC, Intel Xeon).", "r²SCAN+rVV10 single point, with a search for lower electronic states, 6 runs (106 to 130 atoms): 46 to 197 s each on 16 vCPUs (AMD EPYC, Intel Xeon).", "search for the step's paths with the learned potential PET-MAD and D3(BJ) (130 atoms): 5,443 s on 32 vCPUs (AMD EPYC).", "r²SCAN+rVV10 search for saddles and their ends in the DFT code, with the learned potential PET-MAD choosing the steps (130 atoms): 7,294 s on 16 vCPUs (Intel Xeon).", "r²SCAN+rVV10 relaxation of a molecule in the DFT code, with the learned potential PET-MAD choosing the steps (24 atoms): 270 s on 8 vCPUs (Intel Xeon).", "r²SCAN+rVV10 single point of a molecule in the DFT code, with a search for lower electronic states (24 atoms): 207 s on 8 vCPUs (Intel Xeon).", "rev-vdW-DF2 single point, with a search for lower electronic states, 2 runs (130 atoms): 38 to 40 s each on 16 vCPUs (AMD EPYC).", "optB88-vdW single point, with a search for lower electronic states, 2 runs (130 atoms): 42 to 58 s each on 16 vCPUs (AMD EPYC, Intel Xeon).", "HSE06-D3(BJ) single point, with a search for lower electronic states, 2 runs (130 atoms): 357 to 642 s each on 16 vCPUs (Intel Xeon).", "ωB97M-V single point, with a search for lower electronic states, 2 runs (130 atoms): 574 to 1,387 s each on 16 vCPUs (AMD EPYC, Intel Xeon).", "search for the lowest product with the learned potential PET-MAD and D3(BJ) (130 atoms): 187 s on 32 vCPUs (Intel Xeon).", "rev-vdW-DF2 single point of a molecule in the DFT code, with a search for lower electronic states (24 atoms): 111 s on 8 vCPUs (Intel Xeon).", "optB88-vdW single point of a molecule in the DFT code, with a search for lower electronic states (24 atoms): 148 s on 8 vCPUs (Intel Xeon).", "HSE06-D3(BJ) single point of a molecule in the DFT code, with a search for lower electronic states (24 atoms): 133 s on 16 vCPUs (Intel Xeon).", "ωB97M-V single point of a molecule in the DFT code, with a search for lower electronic states (24 atoms): 266 s on 16 vCPUs (Intel Xeon).", "rev-vdW-DF2 single points on 2 structures in the DFT code, with a search for lower electronic states (130 atoms): 73 s on 16 vCPUs (AMD EPYC).", "optB88-vdW single points on 2 structures in the DFT code, with a search for lower electronic states (130 atoms): 177 s on 16 vCPUs (Intel Xeon).", "HSE06-D3(BJ) single points on 2 structures in the DFT code, with a search for lower electronic states (130 atoms): 315 s on 16 vCPUs (AMD EPYC).", "ωB97M-V single points on 2 structures in the DFT code, with a search for lower electronic states (130 atoms): 2,083 s on 16 vCPUs (Intel Xeon)."]}